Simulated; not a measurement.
{"formula": "Nb3Sn", "space_group": "Pm-3n", "property": "relaxed structure and ground state", "method": {"name": "vdW-DF2", "program": "VASP 6.6.1", "in_general": "The crystal is relaxed with density functional theory in VASP, a plane-wave PAW code, using vdW-DF2, a nonlocal van der Waals functional, with spin. DFT starts from a learned potential's guess (PET-MAD or PET-OMat) where that lies near the starting structure, and from the starting structure too where the guess goes far. A few collinear magnetic orders are tried wherever a moment survives, and the relaxation keeps the starting symmetry unless such an order lowers it. All this is at 0 K, for perfectly ordered crystals, without zero-point energy, spin–orbit coupling or a Hubbard U. VASP gives the energies, forces and stresses, and our own optimiser moves the atoms and the cell, with the stress corrected for the finite cutoff."}, "values": {"volume_Å3_per_atom": 20.01, "density_g_per_cm3": 8.24, "formation_energy_eV_per_atom": 0.009, "band_gap_eV": 0.0, "magnetic_order": "none"}, "structure": {"cell": {"a": 5.43}, "sites": [["Nb", "6c", 0.25, 0, 0.5], ["Sn", "2a", 0, 0, 0]], "relaxed_in": "vdW-DF2", "starting_structure": "a measured one from the Crystallography Open Database", "before_relaxation": {"space_group": "Pm-3n", "cell": {"a": 5.289}, "sites": [["Nb", "6c", 0.25, 0, 0.5], ["Sn", "2a", 0, 0, 0]]}}, "measured": ["Measured at an unlisted temperature: a = 5.289 Å (Transactions of the Metallurgical Society of AIME 230, 1494, 1964; COD 1523423). The relaxed volume is 8.2% larger."], "notes_on_the_results": {"notes": ["Relaxed Nb₃Sn: space group Pm-3n, 8 atoms in the primitive cell, 20.01 Å³ per atom, 8.24 g/cm³", "Neighbours: Nb has 10 Nb (2 at 2.72 and 8 at 3.33 Å) and 4 Sn at 3.04 Å. Sn has 12 Nb at 3.04 Å [icosahedron].", "Formation energy: 0.009 eV per atom, from bcc Nb (space group Im-3m) and grey Sn (space group Fd-3m).", "Magnetism: no moments. No lower state came from starting with parallel or opposed spins.", "Band gap (vdW-DF2): none, so it is a metal. The density of states at the Fermi level, averaged over about 0.1 eV, is 2.01 per eV per atom."]}, "run_times": {"this_calculation": ["The learned potential PET-MAD, first guess at the structure, which DFT may not use (8 atoms): 15 s on 4 vCPUs (AMD EPYC).", "VASP, vdW-DF2 single point, 6 runs (8 atoms): from 29 s (128 k-points, light settings) to 3.8 min (128 k-points, spin-polarised, light settings) on 16 vCPUs, summing to 10 min.", "VASP, vdW-DF2 single point, 3 runs (16 atoms, spin-polarised, light settings): from 5.9 min (4×4×4 k-mesh) to 7.1 min (64 k-points) on 32 vCPUs, summing to 19 min.", "The learned potential PET-OMat, finite-difference Hessian to precondition DFT's relaxation (8 atoms): 9 s on 4 vCPUs (Intel Xeon).", "VASP, vdW-DF2 relaxation (8 atoms, 128 k-points, 3 steps): 2.0 min on 16 vCPUs (AMD EPYC).", "VASP, vdW-DF2 single point with band energies (8 atoms, 7×7×7 k-mesh, bands at 48 k-points): 3.8 min on 16 vCPUs (AMD EPYC).", "Together these used 15 vCPU-hours."]}}